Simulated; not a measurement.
{"formula": "HfMoCr", "space_group": "Imma", "property": "magnetic ground state among collinear orders", "method": {"name": "r²SCAN", "program": "dft", "known_error": "On metals of V to Ni other than oxides and halides in our tests, it told rightly whether a magnet has a net moment or is an antiferromagnet in 82 of 96, made strong magnets' net moments 14% too large on average, and gave moments to 13 of 22 that have no magnetic order. Its competing phases and elements may have used any of our builds. Put on one zero, their energies agreed within 0.13 meV per atom in nine of ten, but about one magnetic run in fifty ended in another state."}, "notes": ["The moments are spins alone, and a site's is that within a sphere whose radius is about 0.4 of its atom's shortest bond.", "The values with spin–orbit coupling rest on a further run, with no atom moved and the spins started along c. All the others leave it out.", "r²SCAN puts the magnetic metals Cr, Fe and Co too low in energy beside many of their compounds, so one that has been made can seem unstable, most of all where that element is among its competing phases.", "Plain r²SCAN's moments in the antiferromagnetic metals that we tested were about right where the measured ones are large, but 1 to 2 μB too high where those are about 2 μB or less. Plain r²SCAN also gives moments, small or large, to many metals that have no magnetic order."], "caution": "Some of these results are doubtful; see the notes after them.", "structure": {"cell": {"a": 5.165, "b": 5.176, "c": 7.488}, "sites": [["Hf", "4e", 0, 0.25, 0.6247], ["Mo", "4a", 0, 0, 0], ["Cr", "4c", 0.25, 0.25, 0.25]], "relaxed_in": "r²SCAN", "starting_structure": "a calculated one from the Alexandria database"}, "values": {"magnetic_order": "antiferromagnetic", "kind_of_order_is_decided_in_this_method": true, "net_moment_μB_per_formula_unit": 0.0, "site_moments_μB": {"Cr": [1.91, -1.91]}, "with_spin_orbit": {"sizes_of_spin_moments_μB": {"Cr": 1.91}}, "without_it_on_the_same_k_points": {"sizes_of_spin_moments_μB": {"Cr": 1.92}}, "list_of_orders": [{"order": "the ground state's order (spins opposed in all of the Cr–Cr pairs at 2.58 Å and none at 4.55 Å)", "energy_meV_per_magnetic_atom": -85}, {"order": "spins opposed in all of the Cr–Cr pairs at 2.58 Å and all at 4.55 Å", "energy_meV_per_magnetic_atom": -54}, {"order": "spins opposed in half of the Cr–Cr pairs at 2.58 Å and half at 4.55 Å (1.2 μB on Cr)", "energy_meV_per_magnetic_atom": -14.5}, {"order": "spins opposed in none of the Cr–Cr pairs at 2.58 Å and all at 4.55 Å (0.5 μB on Cr)", "energy_meV_per_magnetic_atom": -1.7}, {"order": "no moments", "energy_meV_per_magnetic_atom": 0}]}, "ground_state": {"method": "r²SCAN", "program": "dft", "energy_above_hull_meV_per_atom": 53}, "notes_on_the_results": {"notes": ["By their coarse meshes of k-points, the list's energies can be several meV off.", "Spins are opposed in all of the Cr–Cr pairs at 2.58 Å. The spins form alternating (100) layers, 2.6 Å apart.", "This is the lowest state found from 25 collinear starts. The list's distances and energies, per Cr, are from rougher runs with fewer k-points, on one structure close to the final one. With the two compared states relaxed and with the full k-points, this state lies 49 meV per Cr below the state without moments."]}}